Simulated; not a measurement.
{"title": "Selective deposition: Hf(NMe₂)₄ [tetrakis(dimethylamido)hafnium] on a layer of the inhibitor Si(nPr)(OMe)₃ [trimethoxy(propyl)silane] on amorphous SiO₂ with 4.1 OH per nm²", "layer": {"each_molecule_binds_by": "Si(nPr)(OMe)₃ + H* → SiC₅H₁₃O₂* + CH₄O", "molecules_in_the_full_cell": 4, "molecules_per_nm2": 2.8, "note": "The layer is taken as given here, whether or not it would form and last at a process's temperature."}, "notation": "A star marks what is bound to the surface, and an inhibitor's group is written as its formula in square brackets.", "series": [{"series": "Selective deposition: Hf(NMe₂)₄ [tetrakis(dimethylamido)hafnium] on a layer of Si(nPr)(OMe)₃ [trimethoxy(propyl)silane] on each surface", "what_changes": "the surface"}, {"series": "Selective deposition: each precursor on a layer of Si(nPr)(OMe)₃ [trimethoxy(propyl)silane] on amorphous SiO₂ with 4.1 OH per nm²", "what_changes": "the precursor"}, {"series": "Selective deposition: Hf(NMe₂)₄ [tetrakis(dimethylamido)hafnium] on a layer of each inhibitor on amorphous SiO₂ with 4.1 OH per nm²", "what_changes": "the inhibitor"}], "method": {"slab": "The slab was cut from a glass that the learned potential PET-MAD-S 1.6 quenched from the melt, and that r²SCAN+rVV10 relaxed to zero stress. Its lower part is held, and the cut bonds there are capped with H or OH. That potential chose which silanols to condense, and annealed the top, and r²SCAN+rVV10 then chose among several forms. Learned potentials proposed the layer's packing. For this record DFT relaxed all but the 34 held atoms of the slab's 181 (Si₃₃C₂₀H₆₀O₆₈), in a periodic cell of 12.05 by 12.04 Å at 91° (1.45 nm²) that is 35 Å high. Those atoms and that height are the full layer's.", "dft": "Plane-wave PAW DFT, with a cutoff of 540 eV (around which the plane waves fade out), the Γ point alone, Gaussian smearing of 0.01 eV and a dipole correction. Each gas is one molecule in a box, at the same cutoff. Structures were converged on r²SCAN+rVV10's own forces, to 0.05 eV/Å, or at worst 0.1, unless a doubt says otherwise, by our optimiser, in which a learned potential only chooses the next point. Each energy is then a single point with a search for lower electronic states, magnetic ones included. The values in HSE06-D3(BJ), optB88-vdW, rev-vdW-DF2 and ωB97M-V are such single points on r²SCAN+rVV10's structures, and not those methods' own minima or saddles.", "search": "The structures were proposed by the potential PET-MAD (PET-MAD-S 1.6, learned from r²SCAN without spin), with D3(BJ) added. For binding, the whole precursor was dropped on the layer from up to 26 starts, and the lowest were briefly annealed with the layer. A reaction's own start counts as bound too, unless the potential's way in to it has a hump that would hinder it. A lower start behind such a hump is noted, or listed as a reaction if it binds by over 1.8 eV. Each search's energies count from the lowest, in DFT, of a few forms of the layer alone, among them any lower one that it had itself made. These reactions were searched, unless a note says otherwise: up to three sorts with the face itself, at the roomiest places that the layer leaves, and the likeliest of a few sorts of attack on the inhibitor. For each, the precursor was lowered into the layer from up to 26 starts, held with its bonds half made, and annealed. The lowest structures were climbed to saddles, or scanned along those bonds. Where the top was low, the precursor was also drawn back out by stages, to look for a higher point on its way in. DFT then converged the best path's top and its products, but didn't follow the path between them. A saddle has a negative curvature in DFT along the reacting bonds, and may have soft unstable motions besides. Where none was reached, the top is a structure that springs held, without the springs' energy, which can lie above or below the true saddle. Where the way in has a top too, the values are for the one whose free energy at 500 K is estimated to be higher, and each rate takes whichever is higher by its own method and temperature. A second learned potential also annealed some of the best structures, and its structure is used where DFT found that clearly lower. A lower pose or path, or another reaction altogether, may exist.", "states": "All of these are r²SCAN+rVV10's, unless a key names another method. An atom's number is its place in the cell, and a bonded neighbour is any atom within about 1.3 times the sum of the covalent radii, which at a saddle can be a mere contact. Energies count from the surface before the step, with any arriving gas far away. A slab's gap and edges are those of the whole thin slab at its k-points, surface states and underside included, so they aren't the material's own. The dipole is the whole cell's, and is positive where its positive end is on top. The room above a site is the mean distance to the inhibitors' nearest heavy atom from points 1.5, 3 and 4.5 Å above it, each counted up to 6 Å. Positions are those of the precursor and the atoms that hold it, with the vacuum along +z.", "rates": "Rates are by transition-state theory, from each named method's energies on r²SCAN+rVV10's structures, with a value for each temperature. The spread is the range of the methods' logarithms. rev-vdW-DF2 and optB88-vdW are close kin, so their agreement shows little. Gases are ideal, with their translation, rigid rotation, symmetry number and spin. Calculated vibrations are r²SCAN+rVV10's harmonic ones, of the whole molecule and of the surface's light atoms that it engages. A small imaginary one counts as real, and any under 50 cm⁻¹ is raised to that. Estimated vibrations come from a rule of ours, which turns a gas's rigid motions into soft vibrations and is fitted to calculated ones, so their prefactors are only typical ones. On 919 calculated states, most of them outside that fit, it misses the free energy's thermal part by 12% on average (about 13-fold in a rate at 280 °C), and by far more with bulky ligands, so it's shifted to match a like calculated state where there is one. For a bulky precursor that is bonded or reacting on an insulator's layer, that shift instead comes from fits of ours to how tightly its structure is held, made on about 4,000 calculated states. With each face left out in turn, they miss those states' thermal part by 5% on average (about threefold in a rate at 250 °C). They're less sure in the most crowded states, and at a top that is no saddle. Every site is taken to cover 0.2 nm², to match the calculated one, to ignore its neighbours and to trap each molecule that strikes it while it's empty. Desorption follows from that by detailed balance. “At once” marks a constant over kT/h, about 10¹³ s⁻¹, where this theory fails and no spread is given. A reaction's rate is how fast an unreacted site is converted for good, if that were its only reaction. A product can fall back until its by-product leaves, or until a further step uses it up, which is assumed to take a second. Only the time that a site spends unreacted is counted, so a rate can exceed that step's. The rate includes the wait for a molecule, so it can't exceed the collisions, and methods that all reach that limit may still differ on the barrier. Tunnelling, other conformers and a weakly bound molecule's free gliding are left out, so the spread isn't the whole error. These are single steps on an ideal face, and not rates of growth."}, "known_errors": ["This method's transition states missed our check against measurements: r²SCAN+rVV10 put 18 of 19, mostly of small molecules on silicon and metals, lower against the gas than experiments do, and was off by 0.38 eV on average (76% of their mean size, or 3.7 decades in a rate at 250 °C), and rev-vdW-DF2 by 0.30 eV (59%). A second check judged r²SCAN+rVV10's mean errors by pass marks that we fixed beforehand. Its measurements are mostly of small molecules, and its desorptions mostly of weakly bound ones, near 200 K. The 55 free-energy barriers to desorption from metals were 22% off, mostly too high, which passes, but is no better than guessing one value for all (rev-vdW-DF2 was 30% off, mostly too low, and misses). Without Au and Ag r²SCAN+rVV10's error is 32%, which would miss. The 31 on bare oxides and graphite were 18% off, which passes (rev-vdW-DF2 was 29% off, and misses). The 20 prefactors of desorption were 1.5 decades off, mostly too high, which only just passes, but is no better than guessing one value for all. The 16 free-energy barriers to a first reaction on metals were 26% off, mostly too low, which misses (rev-vdW-DF2 was 26% off, mostly too low, and misses). The 14 free-energy barriers to a layer's decomposition on metals were 51% off, mostly too high, which misses, and is no better than guessing one value for all (rev-vdW-DF2 was 50% off, and misses). The worst was four times too high, in a perfect layer that left its fragments no free site, and 3 more layers gave no value. The 10 chances that a precursor reacts at a collision were 4.2 decades off, too high in 8, which misses, and is no better than guessing one value for all (rev-vdW-DF2 was 4.0 decades off, too high in 8, and misses). About half of those references are our estimates from the dose that saturates a face, whereas the calculation is for its best site. The 12 chances that H₂ or CH₄ reacts at a collision with a metal were 1.6 decades off, too high in 12, which passes (rev-vdW-DF2 was 1.0 decades off, too high in 10, and passes). The 43 full layers' densities were 27% off, which misses. On metals the outcome was right for 42 of 43 molecules that react on heating, and 18 of 27 that leave whole, which misses. Another 5 of its slowest cases hadn't ended. No rate was checked for a precursor of Mo, Ru or Hf, on a native oxide, or for any precursor on a layer.", "The layer is one packing in a small periodic cell, on an ideal slab, and a missing molecule repeats in every cell. A real layer has a range of gaps, and boundaries and dirt, and can spread aside to make room. A co-reactant can also change it, as by hydrolysing a silane's remaining ligands. So these numbers don't say whether a real film grows. No barrier in a layer has been checked against a measurement.", "Forty cases on layers were searched again, from another seed and with twice the effort. In r²SCAN+rVV10, 76 bound states moved by 0.06 eV on average (5% of the binding), and three were lower by 0.2 to 0.9 eV. 126 reactions' tops moved by 0.15 eV (13% of their mean distance from the gas's level): 12 were lower by 0.2 to 1.3 eV, and 14 higher by 0.2 to 1.0. So the fastest rate at 250 °C moved over a hundredfold on 17 of 75 faces. Both searches share their potentials and their rules for sites, and can miss the same path.", "Outside the rates, energies are electronic ones, extrapolated to no smearing, with no zero-point, thermal or entropy terms and no spin–orbit coupling. They hold for this slab and coverage, and the slab's size wasn't varied for this case.", "These are calculated steps on ideal slabs, and no forecast of whether or where a film grows, even where the methods agree. A rule that we built on such steps called 22 of 50 published cases of selective deposition rightly (44%), where always saying “no selectivity” gets 25.", "The SiO₂ slab isn't in its lowest form. The values here count from the slab as it was prepared, unless they say otherwise."], "doubts": ["This is one patch of 1.5 nm² of one glass, whose sites differ from each other and from other patches'. It has strained small rings, and hollows about 5 Å deep."], "on_the_full_layer": {"the_layer_alone": {"room_above_the_roomiest_site_Å": 2.5, "gap_eV": {"r²SCAN+rVV10": 5.31, "HSE06-D3(BJ)": 6.31}, "band_edges_from_the_vacuum_eV": {"r²SCAN+rVV10": {"highest_filled": -6.47, "lowest_empty": -1.16}, "HSE06-D3(BJ)": {"highest_filled": -7.2, "lowest_empty": -0.89}}, "dipole_e_Å": 0.1}, "binding": {"value": {"quantity": "adsorption energy of the whole precursor, which is negative where it binds", "eV": {"r²SCAN+rVV10": -0.68, "HSE06-D3(BJ)": -0.73, "optB88-vdW": -0.94, "rev-vdW-DF2": -0.63, "ωB97M-V": -0.76}, "agreement": "The slab's 5 methods with dispersion agree on the sign, and span 0.31 eV, or 46% of r²SCAN+rVV10's value."}, "held_by": "no bond or hydrogen bond, going by distances", "shortest_distances_Å": {"its H to an inhibitor's O": 2.46}, "height_of_its_Hf_above_the_undisturbed_layer's_highest_heavy_atom_Å": 2.6, "bader_charge_of_the_bound_molecule_e": 0.02}, "reactions": [{"sort": "exchange of its NMe₂ with the face's O–H", "equation": "O–H* + Hf(NMe₂)₄ → O–Hf(NMe₂)₃* + HNMe₂"}, {"sort": "an attack across the Si–O bond that anchors the inhibitor", "equation": "O–[C₅H₁₃O₂Si]* + Hf(NMe₂)₄ → O–Hf(NMe₂)₃* + [C₅H₁₃O₂Si]NMe₂"}], "rates": {"celsius": [150, 250, 350], "gas_pressure_Pa": 10, "log10_collisions_with_a_site_per_second": [4.1, 4.1, 4.0], "the_whole_molecule": {"vibrations": "estimated", "entropy_of_adsorption_J_per_mol_K_at_250_C_and_1_bar": -215, "desorption": {"log10_rate_constant_per_second": {"r²SCAN+rVV10": [12.3, "at once", "at once"], "rev-vdW-DF2": [12.9, "at once", "at once"], "optB88-vdW": [9.2, 11.1, 12.4], "HSE06-D3(BJ)": [11.7, "at once", "at once"], "ωB97M-V": [11.3, 12.8, "at once"], "spread": [3.7, null, null]}}, "log10_share_of_sites_taken_if_it_did_not_react": {"r²SCAN+rVV10": [-8.2, -9.5, -10.4], "rev-vdW-DF2": [-8.8, -10.0, -10.8], "optB88-vdW": [-5.1, -7.0, -8.3], "HSE06-D3(BJ)": [-7.6, -9.1, -10.1], "ωB97M-V": [-7.2, -8.7, -9.8], "spread": [3.7, 3.0, 2.5]}}, "reactions": [{"equation": "O–H* + Hf(NMe₂)₄ → O–Hf(NMe₂)₃* + HNMe₂"}, {"equation": "O–[C₅H₁₃O₂Si]* + Hf(NMe₂)₄ → O–Hf(NMe₂)₃* + [C₅H₁₃O₂Si]NMe₂, where the inhibitor's group is in square brackets", "vibrations": "estimated", "over_its_transition_state_from_the_bound_molecule": {"log10_prefactor_per_second_at_250_C": 6.3, "log10_rate_constant_per_second": {"r²SCAN+rVV10": [-25.2, -19.2, -15.1], "rev-vdW-DF2": [-29.8, -22.9, -18.2], "optB88-vdW": [-28.3, -21.7, -17.2], "HSE06-D3(BJ)": [-30.0, -23.1, -18.4], "ωB97M-V": [-21.3, -16.1, -12.5], "spread": [8.7, 7.0, 5.9]}}, "log10_rate_per_site_per_second_if_it_were_the_only_reaction": {"r²SCAN+rVV10": [-33.3, -28.7, -25.5], "rev-vdW-DF2": [-38.5, -32.9, -29.1], "optB88-vdW": [-33.4, -28.7, -25.5], "HSE06-D3(BJ)": [-37.7, -32.2, -28.4], "ωB97M-V": [-28.5, -24.8, -22.3], "spread": [10.0, 8.1, 6.8]}}]}}, "on_the_layer_with_one_molecule_missing": {"the_layer_alone": {"room_above_the_roomiest_site_Å": 3.2, "gap_eV": {"r²SCAN+rVV10": 5.48, "HSE06-D3(BJ)": 6.57}, "band_edges_from_the_vacuum_eV": {"r²SCAN+rVV10": {"highest_filled": -6.61, "lowest_empty": -1.13}, "HSE06-D3(BJ)": {"highest_filled": -7.44, "lowest_empty": -0.87}}, "dipole_e_Å": 0.13}, "binding": {"value": {"quantity": "adsorption energy of the whole precursor, which is negative where it binds", "eV": {"r²SCAN+rVV10": -0.89, "HSE06-D3(BJ)": -0.87, "optB88-vdW": -1.24, "rev-vdW-DF2": -0.75, "ωB97M-V": -0.98}, "agreement": "The slab's 5 methods with dispersion agree on the sign, and span 0.49 eV, or 55% of r²SCAN+rVV10's value."}, "held_by": "hydrogen bonding of its N to the face's H", "shortest_distances_Å": {"its N to the face's H": 1.67}, "height_of_its_Hf_above_the_undisturbed_layer's_highest_heavy_atom_Å": -0.5, "bader_charge_of_the_bound_molecule_e": 0.11}, "reactions": [{"sort": "exchange of its NMe₂ with the face's O–H", "equation": "O–H* + Hf(NMe₂)₄ → O–Hf(NMe₂)₃* + HNMe₂", "outcome": "DFT converged a saddle, which in the learned potential leads from the whole precursor to the products. On the way in between the inhibitors, the potential found no hump that lay above both its own top of the reaction and a level 1.1 eV under the gas.", "values": [{"quantity": "energy of the saddle, from the layer and the gas apart", "eV": {"r²SCAN+rVV10": -0.81, "HSE06-D3(BJ)": -0.75, "optB88-vdW": -1.17, "rev-vdW-DF2": -0.68, "ωB97M-V": -0.84}, "agreement": "The slab's 5 methods with dispersion agree on the sign, and span 0.49 eV, or 60% of r²SCAN+rVV10's value."}, {"quantity": "barrier, from the bound precursor to the saddle", "eV": {"r²SCAN+rVV10": 0.08, "HSE06-D3(BJ)": 0.12, "optB88-vdW": 0.07, "rev-vdW-DF2": 0.07, "ωB97M-V": 0.14}, "agreement": "The slab's 5 methods with dispersion span 0.07 eV, about a value near zero."}, {"quantity": "reaction energy with all the products on the surface, from the layer and the gas apart", "eV": {"r²SCAN+rVV10": -1.91, "HSE06-D3(BJ)": -1.77, "optB88-vdW": -2.1, "rev-vdW-DF2": -1.49, "ωB97M-V": -2.18}, "agreement": "The slab's 5 methods with dispersion agree on the sign, and span 0.69 eV, or 36% of r²SCAN+rVV10's value."}, {"quantity": "reaction energy with its last product in the gas, from the layer and the gas apart", "eV": {"r²SCAN+rVV10": -1.16, "HSE06-D3(BJ)": -1.13, "optB88-vdW": -1.31, "rev-vdW-DF2": -0.91, "ωB97M-V": -1.31}, "agreement": "The slab's 5 methods with dispersion agree on the sign, and span 0.40 eV, or 34% of r²SCAN+rVV10's value."}], "states": [{"state": "the reaction's top", "energy_eV": -0.81, "lengths_Å": {"H97–N173": 1.22, "Hf162–O96": 3.58, "O96–H97": 1.27, "Hf162–N173": 2.18}, "height_of_its_Hf_above_the_undisturbed_layer's_highest_heavy_atom_Å": -0.6, "bonded_neighbours_Å": {"O96": "Si74 1.56", "H97": "N173 1.22", "Hf162": "N191 2.00, N182 2.01, N164 2.02, N173 2.18", "N173": "H97 1.22, C172 1.47, C174 1.47, Hf162 2.18"}, "bader_charges_e": {"O96": -1.54, "H97": 0.56, "Hf162": 2.39, "N173": -1.26}, "gap_eV": {"r²SCAN+rVV10": 4.07, "HSE06-D3(BJ)": 4.88}, "dipole_e_Å": 0.33}, {"state": "the products on the surface", "energy_eV": -1.91, "lengths_Å": {"H97–N173": 1.02, "Hf162–O96": 2.06, "O96–H97": 2.74, "Hf162–N173": 2.47}, "height_of_its_Hf_above_the_undisturbed_layer's_highest_heavy_atom_Å": -2.1, "bonded_neighbours_Å": {"O96": "Si74 1.57, Hf162 2.06", "H97": "N173 1.02", "Hf162": "N191 2.03, N182 2.03, N164 2.07, N173 2.47, O96 2.06", "N173": "H97 1.02, C172 1.47, C174 1.47, Hf162 2.47"}, "bader_charges_e": {"O96": -1.55, "H97": 0.4, "Hf162": 2.5, "N173": -1.12}, "gap_eV": {"r²SCAN+rVV10": 2.81, "HSE06-D3(BJ)": 3.63}, "dipole_e_Å": -0.27}, {"state": "the surface without what leaves", "energy_eV": -1.16, "lengths_Å": {"Hf162–O96": 2.0}, "height_of_its_Hf_above_the_undisturbed_layer's_highest_heavy_atom_Å": -2.0, "bonded_neighbours_Å": {"O96": "Si74 1.58, Hf162 2.00", "Hf162": "O96 2.00, N182 2.02, N164 2.02, N191 2.03"}, "bader_charges_e": {"O96": -1.54, "Hf162": 2.47}, "gap_eV": {"r²SCAN+rVV10": 3.3, "HSE06-D3(BJ)": 4.13}, "dipole_e_Å": -0.06}], "positions_Å": {"the reaction's top": "Si74 7.42 1.88 14.96; O96 7.34 2.68 16.31; H97 6.23 2.78 16.93; Hf162 5.95 3.50 19.50; C163 7.78 1.16 19.62; N164 6.77 1.88 20.38; C165 6.75 1.48 21.77; H166 8.79 1.35 20.01; H167 7.61 0.08 19.65; H168 7.77 1.47 18.56; H169 7.72 1.69 22.26; H170 6.56 0.40 21.88; H171 5.98 2.02 22.32; C172 4.68 4.14 16.68; N173 5.19 3.04 17.52; C174 4.28 1.88 17.47; H175 5.46 4.89 16.56; H176 4.44 3.77 15.67; H177 3.77 4.58 17.11; H178 4.63 1.10 18.14; H179 4.25 1.46 16.46; H180 3.26 2.17 17.75; C181 3.38 3.04 20.88; N182 4.45 4.02 20.74; C183 4.27 5.14 21.63; H184 3.54 2.19 20.21; H185 2.41 3.48 20.63; H186 3.33 2.65 21.90; H187 5.06 5.88 21.47; H188 3.30 5.63 21.46; H189 4.29 4.83 22.68; C190 8.40 4.99 20.64; N191 7.25 5.00 19.75; C192 7.14 6.23 19.00; H193 8.41 4.08 21.24; H194 9.34 5.05 20.09; H195 8.36 5.85 21.33; H196 7.03 7.10 19.67; H197 8.01 6.42 18.36; H198 6.26 6.22 18.34"}}, {"sort": "an attack across the Si–O bond that anchors the inhibitor", "equation": "O–[C₅H₁₃O₂Si]* + Hf(NMe₂)₄ → O–Hf(NMe₂)₃* + [C₅H₁₃O₂Si]NMe₂"}], "rates": {"celsius": [150, 250, 350], "gas_pressure_Pa": 10, "log10_collisions_with_a_site_per_second": [4.1, 4.1, 4.0], "the_whole_molecule": {"vibrations": "estimated", "entropy_of_adsorption_J_per_mol_K_at_250_C_and_1_bar": -215, "desorption": {"log10_prefactor_per_second_at_250_C": 19.1, "arrhenius_activation_energy_eV_at_250_C": {"r²SCAN+rVV10": 0.78, "rev-vdW-DF2": 0.63, "optB88-vdW": 1.13, "HSE06-D3(BJ)": 0.76, "ωB97M-V": 0.86}, "log10_rate_constant_per_second": {"r²SCAN+rVV10": [9.8, 11.6, 12.8], "rev-vdW-DF2": [11.5, 13.0, "at once"], "optB88-vdW": [5.6, 8.2, 10.0], "HSE06-D3(BJ)": [10.0, 11.8, 12.9], "ωB97M-V": [8.8, 10.8, 12.1], "spread": [5.9, 4.8, null]}}, "log10_share_of_sites_taken_if_it_did_not_react": {"r²SCAN+rVV10": [-5.7, -7.5, -8.7], "rev-vdW-DF2": [-7.4, -8.9, -9.9], "optB88-vdW": [-1.5, -4.1, -5.9], "HSE06-D3(BJ)": [-5.9, -7.7, -8.9], "ωB97M-V": [-4.6, -6.7, -8.0], "spread": [5.9, 4.8, 4.0]}}, "reactions": [{"equation": "O–H* + Hf(NMe₂)₄ → O–Hf(NMe₂)₃* + HNMe₂", "vibrations": "calculated and estimated", "over_its_transition_state_from_the_bound_molecule": {"log10_prefactor_per_second_at_250_C": 10.9, "arrhenius_activation_energy_eV_at_250_C": {"r²SCAN+rVV10": 0.03, "rev-vdW-DF2": 0.02, "optB88-vdW": 0.02, "HSE06-D3(BJ)": 0.07, "ωB97M-V": 0.09}, "log10_rate_constant_per_second": {"r²SCAN+rVV10": [10.6, 10.6, 10.7], "rev-vdW-DF2": [10.7, 10.7, 10.8], "optB88-vdW": [10.7, 10.8, 10.8], "HSE06-D3(BJ)": [10.1, 10.3, 10.4], "ωB97M-V": [9.9, 10.1, 10.2], "spread": [0.8, 0.7, 0.6]}}, "log10_reverse_rate_constant_per_second": {"r²SCAN+rVV10": [3.7, 6.0, 7.5], "rev-vdW-DF2": [7.1, 8.8, 9.9], "optB88-vdW": [5.7, 7.6, 8.9], "HSE06-D3(BJ)": [4.7, 6.8, 8.2], "ωB97M-V": [0.7, 3.6, 5.5], "spread": [6.4, 5.2, 4.4]}, "desorption_of_its_by_product": {"log10_rate_constant_per_second": {"r²SCAN+rVV10": [11.7, "at once", "at once"], "rev-vdW-DF2": ["at once", "at once", "at once"], "optB88-vdW": [11.2, 12.8, "at once"], "HSE06-D3(BJ)": ["at once", "at once", "at once"], "ωB97M-V": [10.3, 12.0, "at once"]}}, "log10_chance_that_a_colliding_molecule_reacts_before_it_leaves": {"r²SCAN+rVV10": [-0.1, -1.0, -2.1], "rev-vdW-DF2": [-0.9, -2.2, -3.2], "optB88-vdW": [0.0, 0.0, -0.1], "HSE06-D3(BJ)": [-0.3, -1.5, -2.6], "ωB97M-V": [0.0, -0.8, -1.9], "spread": [0.9, 2.2, 3.1]}, "log10_rate_per_site_per_second_if_it_were_the_only_reaction": {"r²SCAN+rVV10": [4.1, 3.1, 2.0], "rev-vdW-DF2": [3.3, 1.8, 0.9], "optB88-vdW": [4.1, 4.1, 4.0], "HSE06-D3(BJ)": [3.9, 2.6, 1.5], "ωB97M-V": [4.1, 3.3, 2.2], "spread": [0.8, 2.3, 3.1]}}, {"equation": "O–[C₅H₁₃O₂Si]* + Hf(NMe₂)₄ → O–Hf(NMe₂)₃* + [C₅H₁₃O₂Si]NMe₂, where the inhibitor's group is in square brackets", "vibrations": "estimated", "over_its_transition_state_from_the_bound_molecule": {"log10_prefactor_per_second_at_250_C": 8.2, "log10_rate_constant_per_second": {"r²SCAN+rVV10": [-16.3, -11.6, -8.4], "rev-vdW-DF2": [-18.2, -13.2, -9.7], "optB88-vdW": [-18.0, -13.0, -9.6], "HSE06-D3(BJ)": [-19.6, -14.3, -10.7], "ωB97M-V": [-13.8, -9.6, -6.8], "spread": [5.8, 4.7, 3.9]}}, "log10_rate_per_site_per_second_if_it_were_the_only_reaction": {"r²SCAN+rVV10": [-21.9, -19.1, -17.1], "rev-vdW-DF2": [-25.6, -22.1, -19.6], "optB88-vdW": [-19.5, -17.1, -15.5], "HSE06-D3(BJ)": [-25.5, -22.0, -19.5], "ωB97M-V": [-18.5, -16.3, -14.8], "spread": [7.1, 5.8, 4.8]}}]}}, "run_times": ["annealing of the layer with the learned potential PET-MAD and D3(BJ), 2 runs (161 to 181 atoms): 995 to 1,397 s each on 16 vCPUs (AMD EPYC, Intel Xeon).", "search for the precursor's poses on the layer with the learned potential PET-MAD and D3(BJ), 2 runs (198 to 218 atoms): 830 to 987 s each on 16 vCPUs (AMD EPYC, Intel Xeon).", "search for the precursor's reaction in the layer with the learned potential PET-MAD and D3(BJ), 4 runs (198 to 218 atoms): 3,931 to 5,386 s each on 16 vCPUs (AMD EPYC, Intel Xeon).", "r²SCAN+rVV10 relaxation of a molecule in the DFT code, with the learned potential PET-MAD choosing the steps, 3 runs (30 to 37 atoms): 57 to 101 s each on 16 vCPUs (AMD EPYC).", "r²SCAN+rVV10 single point of a molecule in the DFT code, with a search for lower electronic states, 3 runs (30 to 37 atoms): 54 to 58 s each on 16 vCPUs (AMD EPYC, Intel Xeon).", "r²SCAN+rVV10 relaxation, with the learned potential PET-MAD choosing the steps, 22 runs (161 to 218 atoms): 30 to 531 s each on 16 vCPUs (AMD EPYC, Intel Xeon).", "anneals by molecular dynamics, and relaxations with a learned potential, and not DFT, 6 runs (198 to 218 atoms): 61 to 185 s each on one shared H100.", "r²SCAN+rVV10 single point, with a search for lower electronic states, 16 runs (161 to 218 atoms): 99 to 229 s each on 16 vCPUs (AMD EPYC, Intel Xeon).", "r²SCAN+rVV10 search for a saddle in the DFT code, with the learned potential PET-MAD choosing the steps, 6 runs (198 to 218 atoms): 204 to 755 s each on 16 vCPUs (AMD EPYC, Intel Xeon).", "r²SCAN+rVV10 relaxation of a molecule in the DFT code, with the learned potential PET-MAD choosing the steps (10 atoms): 20 s on 8 vCPUs (AMD EPYC).", "r²SCAN+rVV10 single point of a molecule in the DFT code, with a search for lower electronic states (10 atoms): 21 s on 8 vCPUs (AMD EPYC).", "rev-vdW-DF2 single point, with a search for lower electronic states, 2 runs (161 to 181 atoms): 43 to 72 s each on 16 vCPUs (AMD EPYC).", "optB88-vdW single point, with a search for lower electronic states, 2 runs (161 to 181 atoms): 45 to 80 s each on 16 vCPUs (AMD EPYC).", "HSE06-D3(BJ) single point, with a search for lower electronic states, 2 runs (161 to 181 atoms): 15 to 22 s each on one H200.", "ωB97M-V single point, with a search for lower electronic states, 2 runs (161 to 181 atoms): 35 to 40 s each on one H200.", "rev-vdW-DF2 single point of a molecule in the DFT code, with a search for lower electronic states, 3 runs (30 to 37 atoms): 29 to 38 s each on 16 vCPUs (AMD EPYC, Intel Xeon).", "optB88-vdW single point of a molecule in the DFT code, with a search for lower electronic states, 3 runs (30 to 37 atoms): 23 to 36 s each on 16 vCPUs (AMD EPYC).", "HSE06-D3(BJ) single point of a molecule in the DFT code, with a search for lower electronic states, 3 runs (30 to 37 atoms): 10 to 22 s each on one H200.", "ωB97M-V single point of a molecule in the DFT code, with a search for lower electronic states, 3 runs (30 to 37 atoms): 15 to 55 s each on one H200.", "rev-vdW-DF2 single point of a molecule in the DFT code, with a search for lower electronic states (10 atoms): 14 s on 8 vCPUs (AMD EPYC).", "optB88-vdW single point of a molecule in the DFT code, with a search for lower electronic states (10 atoms): 15 s on 8 vCPUs (AMD EPYC).", "HSE06-D3(BJ) single point of a molecule in the DFT code, with a search for lower electronic states (10 atoms): 18 s on 8 vCPUs (AMD EPYC).", "ωB97M-V single point of a molecule in the DFT code, with a search for lower electronic states (10 atoms): 42 s on 8 vCPUs (AMD EPYC).", "rev-vdW-DF2 single points on 7 structures in the DFT code, with a search for lower electronic states, 2 runs (198 to 218 atoms): 520 to 616 s each on 16 vCPUs (AMD EPYC).", "optB88-vdW single points on 7 structures in the DFT code, with a search for lower electronic states, 2 runs (198 to 218 atoms): 809 to 1,093 s each on 16 vCPUs (AMD EPYC, Intel Xeon).", "HSE06-D3(BJ) single points on 7 structures in the DFT code, with a search for lower electronic states (218 atoms): 118 s on one H100.", "ωB97M-V single points on 7 structures in the DFT code, with a search for lower electronic states, 2 runs (198 to 218 atoms): 288 to 309 s each on one H200.", "HSE06-D3(BJ) single points on 7 structures in the DFT code, with a search for lower electronic states (198 atoms): 139 s on one H200.", "r²SCAN+rVV10 force constants by finite differences in the DFT code, 5 runs (37 to 198 atoms): 184 to 1,843 s each on 16 vCPUs (AMD EPYC)."]}